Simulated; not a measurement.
{"formula": "Lu2FeTiO6", "space_group": "P-1", "property": "electric field gradients and quadrupole couplings", "method": {"name": "r²SCAN+U (U = 2.5 eV on Fe and 1.4 eV on Ti)", "program": "dft", "known_error": "In our tests on 74 crystals, none a known magnet or with a U, 83 quadrupole couplings lay typically 10% from the measured ones, but small ones can be far off, and in four salts with nearly degenerate d orbitals Fe's Mössbauer splittings were mostly 1.6 to 3 times too large."}, "notes": ["The gradients are for atoms at rest. Vzz is the tensor's principal value of largest size. A coupling is the size of eQVzz/h, for the isotope's tabulated quadrupole moment Q (Stone, IAEA, INDC(NDS)-0833, 2021). A site's number counts its element's sites in the structure's order.", "Spin–orbit coupling is left out, which can move the gradients at and beside Lu. In our tests it moved some heavy elements' by next to nothing, and Bi's in Bi₂Se₃ by over half.", "The gradients are those of the magnetic state, whose order, uneven filling of the orbitals or slight distortion can give a site a gradient or an asymmetry that the structure's symmetry forbids. Where it makes a site's atoms differ, the largest is given. An NQR line leaves out the hyperfine field of that order, which would split it.", "The remaining notes are on the crystal's structure and ground state.", "In our tests on oxides, the gap in r²SCAN with a U missed measured ones by 0.5 eV on average, and was about as often too wide as too narrow.", "r²SCAN+U can choose the wrong magnetic order, or give one to a crystal that really has none."], "caution": "Some of these results are doubtful; see the notes after them.", "values": {"sites": {"Lu": {"Vzz_1e21_V_per_m2": 32.4, "asymmetry": 0.13, "isotope": "175Lu", "quadrupole_coupling_size_MHz": 2735, "highest_NQR_line_MHz": 585}, "Fe": {"Vzz_1e21_V_per_m2": 15.6, "asymmetry": 0.2}, "Ti": {"Vzz_1e21_V_per_m2": -1.89, "asymmetry": 0.6, "Vzz_axis": "at 43° to its shortest bond (to O)", "isotope": "49Ti", "quadrupole_coupling_size_MHz": 11.3, "highest_NQR_line_MHz": 2.32}, "O1": {"Vzz_1e21_V_per_m2": 1.9, "asymmetry": 0.82, "isotope": "17O", "quadrupole_coupling_size_MHz": 1.18, "highest_NQR_line_MHz": 0.32}, "O2": {"Vzz_1e21_V_per_m2": -1.78, "asymmetry": 0.95, "isotope": "17O", "quadrupole_coupling_size_MHz": 1.1, "highest_NQR_line_MHz": 0.293}, "O3": {"Vzz_1e21_V_per_m2": -1.82, "asymmetry": 0.85, "isotope": "17O", "quadrupole_coupling_size_MHz": 1.13, "highest_NQR_line_MHz": 0.306}}}, "structure": {"cell": {"a": 5.483, "b": 5.48, "c": 5.475, "alpha": 91.3, "beta": 119.12, "gamma": 119.12}, "sites": [["Lu", "2i", 0.4422, 0.7217, 0.1648], ["Fe", "1a", 0, 0, 0], ["Ti", "1g", 0, 0.5, 0.5], ["O", "2i", 0.0847, 0.3686, 0.229], ["O", "2i", 0.1423, 0.2912, 0.762], ["O", "2i", 0.4695, 0.8468, 0.7585]], "relaxed_in": "r²SCAN+U (U = 2.5 eV on Fe and 1.4 eV on Ti)", "starting_structure": "a calculated one from the Alexandria database"}, "ground_state": {"method": "r²SCAN+U", "program": "dft", "energy_above_hull_meV_per_atom": 90, "magnetic_order": "antiferromagnetic"}, "notes_on_the_results": {"notes": ["Where the asymmetry is near 1, Vzz's sign and axis say little.", "The remaining notes are on the crystal's structure and ground state.", "The lowest calculated mixture of competing phases rests on the fitted energy of Fe, with which that metal's compounds are usually off by 0.1 eV for each of its atoms, and seldom by over 0.3. Alloys and other metal-rich compounds of Fe are left out in r²SCAN+U, and one of them might lower the mixture.", "The electrons with a U may settle in several states, and this is the lowest that a search found in this cell."]}, "run_times": {"this_property": ["r²SCAN+U single point with electric field gradients (20 atoms, 196 k-points, spin-polarised): 2.5 min on 16 vCPUs (Intel Xeon)."]}}